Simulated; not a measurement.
{"formula": "Pb2Bi2Se2S3", "space_group": "P-3m1", "property": "refractive index and optical absorption", "method": {"name": "r²SCAN+rVV10 by independent particles, moved to HSE06's gap, without excitons, local fields, phonons or spin–orbit coupling", "program": "dft", "known_error": "In our test on PbTe, whose gap spin–orbit coupling nearly closes, this method falsely made it a solar cell of 28% efficiency."}, "notes": ["Local fields would lower the index and the absorption most for light polarised perpendicular to its layers. In our tests on four layered semiconductors, that index less the one within the layers was 0.2 to 0.6 too high, so a large birefringence may be half the real one, and a small one many times too small or of the wrong sign. If p, d or f levels of Pb and Bi form a band edge, spin–orbit coupling mixes them, which can brighten a weak or forbidden transition, though not one that parity forbids, and can shrink the spread between polarisations.", "The onsets share the error of HSE06's gap. In our tests on 56 compounds of Tl, Pb or Bi, HSE06 without spin–orbit coupling missed the measured gap by 0.5 eV on average, and was usually too wide.", "The remaining notes are on the crystal's structure and ground state.", "The ground state's two gaps alone don't show whether spin–orbit coupling has inverted the bands.", "Without spin–orbit coupling, the gap in r²SCAN+rVV10 of a compound of Pb, Bi or Po can be far wider than the real one, as it is in PbTe and Bi₂Te₃.", "With spin–orbit coupling a gap in r²SCAN+rVV10 is usually too narrow, unless the bands are inverted, so it needn't be nearer the real one than the gap without."], "caution": "Some of these results are doubtful; see the notes after them.", "structure": {"cell": {"a": 4.138, "c": 16.522}, "sites": [["Pb", "2d", "1/3", "2/3", 0.1061], ["Bi", "2c", 0, 0, 0.3208], ["Se", "2d", "1/3", "2/3", 0.4144], ["S", "1a", 0, 0, 0], ["S", "2d", "1/3", "2/3", 0.789]], "relaxed_in": "r²SCAN+rVV10", "starting_structure": "a guess, made by putting other elements into another crystal's structure, and relaxing or resizing it with learned potentials"}, "values": {"refractive_index_at_long_wavelengths": 3.78, "electronic_permittivity": 14.3, "refractive_index_at_589_nm": 4.68, "refractive_index_at_589_nm_by_polarisation": {"across c": 4.83, "along c": 4.36}, "birefringence_at_long_wavelengths": 0.118, "birefringence_at_589_nm": 0.471, "abbe_number": null, "onset_of_direct_absorption_at_1_per_μm_eV": 1.46, "onset_above_band_gap_eV": 0.57, "onset_of_direct_absorption_at_10_per_μm_eV": 1.98, "direct_absorption_at_589_nm_per_μm": 13, "efficiency_of_an_ideal_solar_cell_0.5_μm_thick_by_direct_absorption_percent": 20.3}, "ground_state": {"method": "r²SCAN+rVV10", "program": "dft", "energy_above_hull_meV_per_atom": 4, "magnetic_order": "none"}, "notes_on_the_results": {"notes": ["Spin–orbit coupling takes much of HSE06's gap, so this spectrum, which lacks it, may be far from the real one.", "Every transition is moved up by 0.22 eV, which makes the least direct gap 0.89 eV, as in HSE06. That is also its band gap.", "The transition across r²SCAN+rVV10's least direct gap, at Γ, is weak: its Kane energy 2|p|²/m is 0.58 eV, as a mean over polarisations (0.00 across c and 1.7 along c). The first transition at that point whose mean Kane energy is 1 eV or more lies 1.28 eV higher.", "Direct absorption that is under 1 per μm, but can still matter in a thick piece, begins at the least direct gap of 0.89 eV.", "Some polarisation reaches 1 per μm at 1.35 eV, and at 1.53 eV all of them do, a spread of 0.18 eV. By axis, it is first reached at 1.53 eV across c and 1.35 eV along c.", "Up to 8 eV, the mean ε₂, smoothed by 0.1 eV, has a peak of 37 at 3.3 eV.", "Light of 589 nm lies above the direct gap, so the index there is the real part of a complex one, which we haven't tested and which can change fast with the wavelength. The mean index rises by 0.9835 from 656 to 486 nm, for an Abbe number of 3.7, which doesn't count, since the crystal absorbs at or near those wavelengths.", "Sunlight (AM1.5G) offers 52.1 mA/cm² above the band gap of 0.89 eV, of which a film 500 nm thick on a mirror, with no reflection at its front, absorbs 36.9. With only the radiative loss of a perfect absorber with that gap, a film's efficiency would be 20.3%.", "Spin–orbit coupling, which is left out, narrows the least direct gap by 0.60 eV, and may move the onsets by as much. A solar cell's efficiency could be far from this one.", "Spin–orbit coupling may invert these bands, which would make this spectrum's edge false."]}, "run_times": {"this_property": ["HSE06 single point with band energies (9 atoms, 98 k-points, bands at 3 k-points): 40 s on 16 vCPUs (AMD EPYC).", "r²SCAN+rVV10 single point with independent-particle optics (9 atoms, 225 k-points, 99 bands, k·p interpolation between the k-points): 57 s on 4 vCPUs (Intel Xeon).", "r²SCAN+rVV10 single point with independent-particle optics (9 atoms, 225 k-points, 1 k-point for the optics, 15 empty bands): 36 s on 4 vCPUs (Intel Xeon).", "Together these used 17 vCPU-minutes."]}}